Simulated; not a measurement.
{"formula": "MgNi3B2", "space_group": "P6_422", "property": "Seebeck coefficient against doping and temperature", "of": {"carriers": "holes"}, "method": {"name": "Boltzmann equation at a constant relaxation time, on HSE06's bands with spin–orbit coupling, as our own script fitted them to its levels and r²SCAN's", "program": "The DFT code and BoltzTraP2 26.3.1", "known_error": "In our tests on five undoped semimetals at 300 K, it had the wrong sign in two, and missed the measured coefficients by 8 to 79 μV/K, while it gave another, Fe₂VAl, a false gap of about 1 eV. In later tests with the DFT code on ScAs and WSi₂, whose bands overlap by over 1 eV, it had the right signs, and missed their small coefficients by up to 7 μV/K. Our only test on a doped crystal whose bands overlap by over 0.1 eV in r²SCAN was Cu₃SbSe₄, which is really a semiconductor, and there it missed measured coefficients by up to 370 μV/K."}, "notes": ["BoltzTraP2 interpolated the bands from 669 k-points that symmetry leaves distinct, and misses further points near the edges by about 3 meV.", "Each mass is that of one parabolic band with as many holes and the same conductivity or Seebeck coefficient. Those are of the holes alone, and count the undoped crystal's own among them.", "The values without an axis are for grains of all orientations side by side.", "While one sign of carrier conducts, the coefficient depends on how the relaxation time changes with energy, and not on its length. The second set of values has scattering in proportion to the density of states, which in doped crystals missed measurements by more, nearly always falling short, and sometimes had the wrong sign. Among undoped semimetals it had the measured sign in CoSi, NbP, NbAs, TaAs and ScAs, but on r²SCAN's bands not in Fe₂VAl.", "Doping only moves the Fermi level in the static crystal's bands, which is crude at 10²¹ per cm³. Phonon drag and polarons are left out, and whether the crystal can be so doped or so heated isn't calculated."], "caution": "Some of these results are doubtful; see the notes after them.", "values": {"seebeck_coefficient_microvolt_per_K": null}, "structure": {"cell": {"a": 4.843, "c": 8.693}, "sites": [["Mg", "3a", 0, 0, 0], ["Ni", "3d", 0.5, 0, 0.5], ["Ni", "6f", 0.5, 0, 0.2076], ["B", "6i", 0.3868, 0.7736, 0]], "relaxed_in": "r²SCAN", "starting_structure": "a calculated one from the Materials Project"}, "ground_state": {"method": "r²SCAN", "program": "dft", "energy_above_hull_meV_per_atom": 0, "magnetic_order": "none"}, "notes_on_the_results": {"notes": ["The fit to HSE06's levels misses by more than our check allows. So the figures are only a guide, and aren't counted as this crystal's values.", "The bands are r²SCAN's, corrected by a fit to HSE06's own levels at 62 k-points. Near the edges the fit misses a point that is left out of it by about 44 meV, on average.", "The bands have an overlap of 0.77 eV, against an overlap of 0.41 eV in r²SCAN with spin–orbit coupling. A narrow gap or an overlap can change much with the method, and these results with it. HSE06 was made self-consistent on a thin k-mesh, which can widen a narrow gap by about 0.05 eV.", "Within 0.3 eV of their top, the valence bands have maxima at Γ (one valley) and at Γ (one valley, 0.24 eV lower). Near the valence band's top the fit misses one of HSE06's own levels by 72 meV, so a valley there may be only the fit's, and the holes' masses and coefficients may be well off.", "If the real crystal has a gap, even HSE06 may leave it too narrow or closed, since the structure was relaxed without one, which can move the bonds that set it.", "The undoped crystal's own electrons and holes change the coefficient by 10 μV/K or more up to 10²¹ per cm³ at 300 K, up to 10²¹ at 600 K and up to 10²¹ at 900 K, and the second set's often at heavier doping and lower temperature too. Those values hang on the overlap, and on giving electrons and holes the same relaxation time.", "The undoped values hang on the overlap, and the coefficient above all on the assumption that electrons and holes have the same relaxation time.", "The highest power factor is sought among the dopings of 10¹⁷ to 10²¹ per cm³ that give the coefficient the carriers' own sign, and leave the Fermi level within 0.5 eV of the overlap. At 300, 600 and 900 K it is still rising at one of those limits. At 300, 600 and 900 K its coefficient is under 100 μV/K in size, so the carriers' own conduction of heat would leave a poor thermoelectric."]}, "run_times": {"this_property": ["r²SCAN+SOC single point with band energies, 14 runs (18 atoms, 405 k-points): from 44 s (bands at 30 k-points) to 2.5 min (bands at 61 k-points) on 16 vCPUs (AMD EPYC), summing to 16 min.", "Gaussian-process model of a hybrid's correction to the bands, 5 runs: 3 to 5 s each on 4 vCPUs (AMD EPYC), summing to 21 s.", "HSE06+SOC single point with band energies, 9 runs (18 atoms, 32 k-points, bands at 6 k-points, light settings): 4.4 to 6.0 min each on 32 vCPUs (AMD EPYC), summing to 47 min.", "BoltzTraP2, band interpolation and Boltzmann transport (18 atoms, 28 bands, 669 irreducible k-points): 50 s on 4 vCPUs (AMD EPYC).", "BoltzTraP2, band interpolation and search for valleys (18 atoms, 28 bands, 669 irreducible k-points): 29 s on 4 vCPUs (AMD EPYC).", "Together these used 29 vCPU-hours."]}}